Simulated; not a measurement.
{"formula": "SmBr3", "space_group": "Cmcm", "property": "Bader charges", "method": {"name": "r²SCAN+rVV10, with Bader's analysis of the density", "program": "our DFT code", "known_error": "In our tests on ten compounds of lanthanides with 4f in the core, our DFT code's charge on the lanthanide was 0.03 to 0.08 e higher than VASP's, and no other element's differed by more."}, "notes": ["A Bader charge is not an oxidation state: in a salt it's usually smaller, and in an alloy it also counts how the atoms share the space.", "Our own script averages the atoms' charges, and gives any maximum of the density on a bond between two like atoms of a non-metal or metalloid to those atoms.", "The remaining notes are on the crystal's structure and ground state.", "Only estimates put some other structures of this formula higher, so one may still be lower. They rest partly on a stored DFT result in VASP's r²SCAN+rVV10, shifted by a fit to the scale of our DFT code's r²SCAN+rVV10, and partly on a structure that a learned potential relaxed, and DFT didn't.", "Sm is calculated as trivalent, with its 4f electrons held in the core, so their moment and levels are left out. Its PAW file is pslibrary's, regenerated with an added f projector that was set by agreement with VASP.", "Sm's empty 4f level may really lie below the conduction band, and narrow the gap.", "The gap in r²SCAN+rVV10 is usually too narrow, unless a real 4f level lies inside it."], "structure": {"cell": {"a": 4.03, "b": 12.712, "c": 9.103}, "sites": [["Sm", "4c", 0, 0.2428, 0.25], ["Br", "4c", 0, 0.582, 0.25], ["Br", "8f", 0, 0.1458, 0.5657]], "relaxed_in": "r²SCAN+rVV10", "starting_structure": "a calculated one from the Materials Project"}, "values": {"mean_charges_e": {"Sm": 2.02, "Br": -0.67}, "mean_basin_volumes_Å3": {"Sm": 17.7, "Br": 33.0}}, "ground_state": {"method": "r²SCAN+rVV10", "program": "our DFT code", "energy_above_hull_meV_per_atom": 0, "magnetic_order_without_4f_moments": "none"}, "run_times": {"this_property": ["Our DFT code, r²SCAN+rVV10 single point with Bader charges (8 atoms, 162 k-points): 28 s on 4 vCPUs (AMD EPYC)."]}}